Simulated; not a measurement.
{"formula": "CdSnBi2", "space_group": "Fm-3m", "property": "band gap", "method": {"name": "HSE06, without phonons or spin–orbit coupling, but for the values that name the coupling", "program": "dft", "known_error": "In our tests HSE06 closed several narrow gaps, of up to 0.3 eV, and an optical one of 0.75 eV. A zero can also be false where the real crystal has a lower symmetry."}, "caution": "The crystal's structure or ground state is in some doubt; see the notes after the results.", "structure": {"cell": {"a": 7.648}, "sites": [["Cd", "4a", 0, 0, 0], ["Sn", "4b", 0.5, 0.5, 0.5], ["Bi", "8c", 0.25, 0.25, 0.25]], "relaxed_in": "r²SCAN+rVV10", "starting_structure": "a calculated one from the Alexandria database"}, "values": {"band_gap_eV": 0.0, "band_gap_with_spin_orbit_eV": 0.0}, "ground_state": {"method": "r²SCAN+rVV10", "program": "dft", "energy_above_hull_meV_per_atom": 169, "band_gap_eV": 0.0, "band_gap_with_spin_orbit_eV": 0.0, "magnetic_order": "none"}, "notes_on_the_results": {"notes": ["When HSE06 is made self-consistent with spin–orbit coupling, there is still no gap.", "The remaining notes are on the crystal's structure and ground state.", "Another structure of this formula, one built by analogy with a form of CdSnSb₂, in space group I-42d, lies 87 meV per atom below the crystal.", "Spin–orbit coupling takes the ground state's density of states at the Fermi level from 0.47 to 0.58 per eV per atom."]}, "run_times": {"this_property": ["HSE06 single point with band energies (4 atoms, 5×5×5 k-mesh, bands at 4 k-points): 12 s on 16 vCPUs (AMD EPYC).", "r²SCAN+SOC single point with band energies (4 atoms, 6×6×6 k-mesh, with a search for the band edges over many further k-points): 5 s on 16 vCPUs (AMD EPYC).", "HSE06+SOC single point with band energies (4 atoms, 5×5×5 k-mesh, bands at 2 k-points): 61 s on 16 vCPUs (AMD EPYC).", "r²SCAN single point, 2 runs (4 atoms): 4 s (5×5×5 k-mesh) and 7 s (12×12×12 k-mesh) on 4 vCPUs (AMD EPYC).", "r²SCAN single point with band energies (4 atoms, 432 k-points, bands at 72 k-points): 7 s on 4 vCPUs (AMD EPYC).", "Together these used 22 vCPU-minutes."]}}